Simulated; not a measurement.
{"formula": "K2PbSnCl6", "space_group": "R3", "property": "electric field gradients and quadrupole couplings", "method": {"name": "r²SCAN+rVV10", "program": "dft", "known_error": "In our tests on 74 crystals, 83 quadrupole couplings of various elements lay typically 10% from the measured ones, and within 25% four times in five, though small ones can be far off."}, "notes": ["The gradients are for atoms at rest. Vzz is the tensor's principal value of largest size. A coupling is the size of eQVzz/h, for the isotope's tabulated quadrupole moment Q (Stone, IAEA, INDC(NDS)-0833, 2021). A site's number counts its element's sites in the structure's order.", "Spin–orbit coupling is left out, which can move the gradients at and beside Pb and Sn. In our tests it moved some heavy elements' by next to nothing, and Bi's in Bi₂Se₃ by over half.", "We haven't compared a gradient at Pb with measurement, so the known error doesn't cover it.", "The remaining notes are on the crystal's structure and ground state.", "Without spin–orbit coupling, the gap in r²SCAN+rVV10 of a halide of Tl or Pb is typically about 10% too narrow.", "With spin–orbit coupling a gap in r²SCAN+rVV10 is usually too narrow, so it needn't be nearer the real one than the gap without."], "structure": {"cell": {"a": 7.818, "c": 17.817}, "sites": [["K", "3a", 0, 0, 0], ["K", "3a", 0, 0, 0.5006], ["Pb", "3a", 0, 0, 0.2287], ["Sn", "3a", 0, 0, 0.7281], ["Cl", "9b", 0.0708, 0.3768, 0.7987], ["Cl", "9b", 0.08, 0.7002, 0.3024]], "relaxed_in": "r²SCAN+rVV10", "starting_structure": "a calculated one from the Alexandria database"}, "values": {"sites": {"K1": {"Vzz_1e21_V_per_m2": 1.16, "asymmetry": 0.0, "isotope": "39K", "quadrupole_coupling_size_MHz": 1.69, "highest_NQR_line_MHz": 0.844}, "K2": {"Vzz_1e21_V_per_m2": 1.37, "asymmetry": 0.0, "isotope": "39K", "quadrupole_coupling_size_MHz": 2.0, "highest_NQR_line_MHz": 1.0}, "Pb": {"Vzz_1e21_V_per_m2": -5.88, "asymmetry": 0.0}, "Sn": {"Vzz_1e21_V_per_m2": -4.75, "asymmetry": 0.0}, "Cl1": {"Vzz_1e21_V_per_m2": 7.96, "asymmetry": 0.17, "Vzz_axis": "towards a neighbouring Pb", "isotope": "35Cl", "quadrupole_coupling_size_MHz": 15.7, "highest_NQR_line_MHz": 7.9}, "Cl2": {"Vzz_1e21_V_per_m2": 9.31, "asymmetry": 0.15, "Vzz_axis": "towards a neighbouring Sn", "isotope": "35Cl", "quadrupole_coupling_size_MHz": 18.4, "highest_NQR_line_MHz": 9.24}}}, "ground_state": {"method": "r²SCAN+rVV10", "program": "dft", "energy_above_hull_meV_per_atom": 45, "magnetic_order": "none"}, "notes_on_the_results": {"notes": ["By Löwdin's projections, Cl1's p orbital along the axis of Vzz holds 1.73 electrons, and the two across it 1.92 each on average; Cl2's p orbital along the axis of Vzz holds 1.71 electrons, and the two across it 1.93 each on average. These counts move charge from anions to cations, so they compare only between sites with like neighbours, and to about 0.03 electron. In our tests such counts followed large changes of a gradient, but not always those of about 10%."]}, "run_times": {"this_property": ["r²SCAN+rVV10 single point with electric field gradients (10 atoms, 5×5×5 k-mesh): 33 s on 4 vCPUs (Intel Xeon).", "r²SCAN+rVV10 single point (10 atoms, 5×5×5 k-mesh): 42 s on 4 vCPUs (Intel Xeon).", "Together these used 5.0 vCPU-minutes."]}}